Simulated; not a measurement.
{"formula": "FeGaAl", "space_group": "Pmmm", "property": "surface energy and work function", "of": {"face": "(0 0 1)", "terminations": ["Al, with FeGa at 2.12 Å beneath it as cut", "FeGa, with Al at 2.12 Å beneath it as cut"]}, "method": {"name": "r²SCAN on a slab", "program": "dft", "known_error": "In our r²SCAN tests on four faces of Fe and Ni, work functions were 0.25 to 1.0 eV too low, and Fe's mean surface energy matched measurement; other magnets' are untested."}, "notes": ["The slab was started in the crystal's magnetic order, and no other was tried at the face.", "The surface stress is rough: in our test on one face of a metal, it went from 0.8 to 1.9 N/m with the mesh and the thickness.", "The moments are sizes, for each element's outermost atoms, however deep those lie. Each is within a sphere whose radius is about 0.4 of its atom's shortest bond, so a change in that bond at the face changes the value by that alone.", "The cut breaks 18.3 Fe–Al (2.49 Å) and 18.3 Ga–Al (2.99 Å) bonds per nm², for the two new faces together.", "The slab's two sides differ, so its energy and stress are their means, and any pair of numbers is in the order of the terminations.", "The slab is bare and stoichiometric. A learned potential (PET-OMat) chose its cut and starting positions, from which r²SCAN relaxed it, with its middle held. A reconstruction may have been missed, and no other thickness was tried.", "The remaining notes are on the crystal's structure and ground state.", "r²SCAN puts the magnetic metals Cr, Fe and Co too low in energy beside many of their compounds, so one that has been made can seem unstable, most of all where that element is among its competing phases.", "r²SCAN can give a metal moments that are too large, or that the real one lacks, and can choose the wrong order."], "values": {"mean_surface_energy_J_per_m2": 1.52, "work_function_eV": [4.59, 4.78], "mean_tensile_surface_stress_averaged_over_directions_N_per_m": 1.0, "outer_atoms_move_out_from_slab_middle_A": [{"Al": 0.04}, {"Fe": -0.05, "Ga": 0.13}], "moment_within_spheres_of_topmost_atoms_μB": [{"Fe": 1.97}, {"Fe": 2.37}], "their_moment_within_spheres_in_the_crystal_μB": [{"Fe": 1.92}, {"Fe": 1.92}]}, "structure": {"cell": {"a": 2.6, "b": 4.206, "c": 4.24}, "sites": [["Fe", "1a", 0, 0, 0], ["Ga", "1f", 0.5, 0.5, 0], ["Al", "1d", 0.5, 0, 0.5]], "relaxed_in": "r²SCAN", "starting_structure": "a calculated one from the Alexandria database", "slab": {"atoms": 24, "thickness_A": 17.0, "surface_cell": {"a": 2.6, "b": 8.41, "gamma": 90.0}}}, "ground_state": {"method": "r²SCAN", "program": "dft", "energy_above_hull_meV_per_atom": 12, "magnetic_order": "antiferromagnetic"}, "notes_on_the_results": {"notes": ["Another cut of this face gives 1.53 J/m²."]}, "run_times": {"this_property": ["The learned potential PET-OMat, first guess at the structure, which DFT may not use (6 atoms): 10 s on 4 vCPUs (Intel Xeon).", "The learned potential PET-OMat, screening and relaxations of candidate slabs, 3 runs (at most 96 atoms): from 44 s (1 face) to 3.3 min (13 faces) on 16 vCPUs, summing to 5.0 min.", "r²SCAN relaxation in a fixed cell, 6 runs (spin-polarised, cell with vacuum): from 34 s (24 atoms, 70 k-points, 4 steps) to 2.4 min (48 atoms, 42 k-points, 5 steps) on 16 vCPUs (AMD EPYC), summing to 7.8 min.", "r²SCAN single point, 8 runs (spin-polarised): from 18 s (6 atoms, 2,310 k-points) to 2.6 min (48 atoms, 84 k-points, cell with vacuum) on 16 vCPUs (AMD EPYC), summing to 8.8 min.", "r²SCAN single point, 3 runs (spin-polarised): from 29 s (6 atoms, 2,352 k-points) to 83 s (12 atoms, 1,344 k-points) on 4 vCPUs, summing to 2.6 min.", "Together these used 6.0 vCPU-hours.", "These runs were for 6 cuts of its faces together."]}}